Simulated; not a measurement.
{"material": "amorphous SiO₂/largely crystalline HfO₂ with an oxide layer of Zr", "family": "dipole layers between amorphous silica and largely crystalline hafnia", "design": {"dopant": "Zr", "codopant": null, "share": 50}, "added_cations_1e14_per_cm2": {"Zr": 7.26}, "method": "Learned potentials made this structure. NEP89 quenched the two films, and PET-MAD relaxed them, and then, with every mass set to 25 u, melted the middle of the stack at 5000 K, held it at 3200 K for 4.5 ps, cooled it to 1400 K in 9 ps and then to 100 K, and relaxed it. r²SCAN at 500 eV (PAW, Γ point, dipole correction) then relaxed it for up to 12 steps, towards 0.12 eV/Å. Atoms tagged 0 stayed where the potentials put them, and those tagged 2 moved as one body. The undoped stacks' and crystalline oxides' values were calculated beforehand in the DFT code, with the same PAW files. A threshold shift is the vacuum step of a blank, which is the same stack with a layer of HfO₂, less this stack's.", "check_against_measurements": "This method missed its check: for six elements, differences between mean shifts were 0.32 V off, where 0.25 was allowed and predicting no change gives 0.44. That supports a large change's direction, and not its size. The other quantities are unchecked. No measured shift was compared for Zr.", "limits": "There is no silicon channel, gate metal or fixed charge, and the layer was put at the interface by hand. The potentials have no explicit long-range electrostatics. PET-MAD's energies favour large dipoles more than r²SCAN's do, so it probably exaggerates differences between layers. The slab's free faces can set its gap. The melt's height is fixed by an assumed volume for each oxide, which the added thickness mostly repeats.", "note": "This is one small glass. Its step scatters from glass to glass by 0.6 to 1.2 V, depending on the layer, so only the mean of many is a prediction. A state's shares are as the DFT code divides it among the atoms, and another division would give other shares.", "zero_of_the_shifts": "The blank only adds HfO₂ to HfO₂, which should shift nothing, yet its vacuum step lies 0.26 ± 0.05 V from that of the stack with no layer, for an unknown cause. So the zero of these shifts is unsure by about that much, and those from the blank were mostly more negative than the measured ones. This layer's mean shift is negative from the blank and positive from the stack with no layer, so the calculation doesn't show which way it moves a threshold.", "threshold_shift_of_all_cells_V": {"mean": -0.075, "standard_error": 0.065, "cells": 125, "mean_from_the_stack_with_no_layer": 0.199}, "r2SCAN": {"vacuum_step_hafnia_less_silica_eV": -1.589, "slab_gap_eV": 4.332, "highest_filled_state_shares": {"Si": 0.0, "O": 0.96, "Hf": 0.03, "Zr": 0.02}, "lowest_empty_state_shares": {"Si": 0.0, "O": 0.39, "Hf": 0.61, "Zr": 0.0}, "threshold_shift_V": 0.17, "largest_force_left_eV_per_angstrom": 0.093, "dopants": {"Zr": {"effective_coordination_number": 5.32, "oxygen_bond_angstrom": 2.09, "share_of_its_oxygens_on_Si": 0.31, "share_of_its_oxygens_on_Hf": 0.55}}, "Si_O_Si_bridges": 44, "oxygens_on_one_Si": 8, "O_O_bonds": 0}, "structure_from_the_learned_potentials": {"cell_angstrom": [10.5, 10.5, 29.0], "elements": "Si O O Si Si Si Si O O Si Si O Si O O O O O O Si O O Si O O O O Si O Si O Si O O O O O O Si O O O Si O Si O Si Si O Si O Si Si O O Si O O O O O O O Si O Si O O O O O O O O O Hf Hf Hf O O O Hf O Hf O Hf O Hf Hf Hf O O O Hf O O Hf Hf O O Hf Hf O O O Hf O O Hf O O Hf O O O O O Hf Hf O O Hf O O Hf O O Hf Hf O O O O O O O O O O O Hf O O O Zr O O Zr O O Zr Zr O O Zr O O O O O O O O Zr O O Zr Zr", "tags": "000110000011010101110110011001011111011101001111100011011110010010101010121212222212222122112112112121211122111211212122112212222111211211211122111111111111111111111111", "positions_angstrom": [[0.76, 0.581, 5.825], [4.452, 4.374, 7.991], [8.65, 3.185, 6.714], [4.269, 3.676, 14.728], [9.98, 4.309, 10.461], [4.683, 7.5, 6.524], [5.706, 1.906, 5.918], [0.191, 9.733, 6.532], [2.17, 0.05, 5.172], [8.631, 1.666, 6.125], [6.327, 6.722, 10.416], [3.998, 8.955, 10.394], [9.533, 9.768, 7.674], [1.843, 5.639, 15.71], [4.379, 6.017, 5.912], [0.26, 2.934, 10.812], [1.183, 1.844, 6.75], [0.617, 0.342, 11.342], [8.683, 4.249, 11.423], [7.363, 0.204, 12.592], [5.341, 3.475, 5.653], [5.783, 10.388, 9.377], [7.0, 2.705, 14.02], [3.704, 10.429, 7.428], [3.813, 7.754, 7.88], [5.597, 2.654, 14.878], [0.25, 5.697, 10.747], [9.352, 4.511, 7.318], [2.787, 3.875, 6.014], [2.918, 3.738, 12.128], [4.206, 8.718, 5.534], [7.981, 5.167, 12.543], [9.997, 10.046, 9.184], [7.021, 7.398, 14.323], [3.959, 7.429, 14.339], [5.84, 10.16, 12.122], [7.197, 1.58, 5.375], [6.566, 8.283, 10.734], [3.556, 3.439, 9.121], [6.806, 5.935, 11.721], [8.646, 0.603, 7.367], [3.43, 4.118, 10.603], [1.56, 3.396, 6.962], [2.054, 3.38, 8.507], [3.633, 7.592, 9.523], [2.457, 2.159, 12.017], [0.926, 7.128, 11.084], [0.854, 1.857, 11.87], [2.116, 7.28, 9.955], [7.62, 7.162, 7.673], [9.89, 1.242, 5.132], [4.726, 0.668, 8.458], [5.509, 9.476, 10.676], [0.265, 1.908, 13.374], [8.622, 8.436, 7.67], [9.956, 9.865, 10.788], [7.221, 6.514, 9.1], [3.983, 1.857, 9.334], [4.186, 3.957, 13.129], [9.582, 4.357, 8.914], [0.354, 4.46, 6.683], [10.299, 8.301, 10.98], [4.675, 0.869, 5.198], [4.265, 4.461, 6.367], [8.535, 10.286, 11.54], [3.661, 10.243, 5.802], [4.752, 6.523, 10.054], [8.454, 5.859, 7.089], [8.154, 2.233, 15.081], [5.608, 1.663, 7.534], [7.147, 1.811, 12.684], [6.298, 7.531, 6.786], [7.342, 7.158, 18.749], [6.612, 1.547, 23.866], [6.411, 0.691, 16.691], [5.174, 1.546, 22.34], [6.364, 1.404, 18.659], [10.429, 5.042, 22.336], [6.286, 10.295, 22.053], [9.057, 5.04, 23.804], [3.76, 6.802, 21.861], [10.424, 1.546, 22.337], [8.876, 1.395, 17.616], [5.172, 8.547, 22.346], [3.758, 10.299, 21.858], [7.759, 10.294, 23.438], [9.018, 3.286, 21.853], [3.521, 6.894, 19.721], [7.762, 6.794, 23.438], [7.763, 3.291, 23.436], [0.164, 10.166, 18.34], [10.269, 6.831, 17.938], [3.801, 8.551, 23.818], [0.911, 5.1, 17.45], [4.613, 10.29, 18.182], [9.012, 6.796, 21.854], [3.426, 10.17, 19.812], [9.108, 10.457, 19.679], [1.36, 8.546, 23.865], [8.448, 8.72, 16.564], [2.509, 6.796, 23.443], [8.749, 3.355, 19.838], [6.295, 3.294, 22.045], [10.26, 1.691, 20.104], [9.89, 3.76, 18.211], [3.604, 3.053, 19.543], [1.046, 3.294, 22.045], [6.618, 5.042, 23.866], [0.796, 1.718, 18.189], [1.389, 7.161, 12.621], [4.974, 8.499, 20.111], [2.511, 3.294, 23.439], [10.237, 5.092, 20.277], [7.287, 9.966, 18.953], [1.038, 6.796, 22.052], [2.386, 8.52, 19.772], [1.036, 10.297, 22.052], [9.152, 6.715, 19.703], [2.507, 10.297, 23.442], [9.053, 8.546, 23.808], [10.363, 7.544, 15.161], [5.991, 8.615, 18.218], [3.802, 1.546, 23.814], [3.767, 3.292, 21.857], [6.383, 5.314, 18.497], [6.287, 6.797, 22.054], [1.366, 5.043, 23.865], [10.423, 8.547, 22.338], [5.178, 5.043, 22.341], [0.349, 2.671, 16.285], [7.685, 5.102, 20.006], [9.753, 8.56, 20.24], [9.009, 10.297, 21.851], [4.713, 4.897, 19.975], [4.939, 1.497, 20.229], [6.613, 8.545, 23.868], [2.366, 1.338, 19.609], [4.356, 10.382, 14.792], [1.36, 1.549, 23.867], [7.73, 1.621, 20.143], [0.375, 8.686, 16.804], [1.954, 3.502, 18.428], [3.806, 5.045, 23.81], [9.052, 1.541, 23.811], [8.444, 6.834, 15.496], [2.243, 0.865, 16.883], [2.249, 8.28, 16.632], [8.671, 3.551, 16.592], [2.423, 6.06, 18.326], [5.399, 8.309, 16.331], [0.695, 5.914, 14.002], [5.441, 8.672, 14.374], [9.815, 5.012, 15.771], [3.13, 2.555, 15.152], [3.604, 6.809, 16.198], [9.12, 5.965, 13.396], [1.69, 4.498, 12.88], [4.676, 2.567, 17.941], [7.45, 5.337, 16.721], [4.854, 6.759, 18.131], [10.436, 10.419, 15.59], [7.485, 10.144, 14.105], [7.184, 3.334, 18.264], [1.226, 1.482, 15.073], [4.421, 4.914, 15.724], [7.225, 4.252, 13.658], [4.278, 1.042, 16.308], [8.325, 0.164, 16.003]]}, "structure_after_r2SCAN": {"cell_angstrom": [10.5, 10.5, 29.0], "elements": "Si O O Si Si Si Si O O Si Si O Si O O O O O O Si O O Si O O O O Si O Si O Si O O O O O O Si O O O Si O Si O Si Si O Si O Si Si O O Si O O O O O O O Si O Si O O O O O O O O O Hf Hf Hf O O O Hf O Hf O Hf O Hf Hf Hf O O O Hf O O Hf Hf O O Hf Hf O O O Hf O O Hf O O Hf O O O O O Hf Hf O O Hf O O Hf O O Hf Hf O O O O O O O O O O O Hf O O O Zr O O Zr O O Zr Zr O O Zr O O O O O O O O Zr O O Zr Zr", "tags": "000110000011010101110110011001011111011101001111100011011110010010101010121212222212222122112112112121211122111211212122112212222111211211211122111111111111111111111111", "positions_angstrom": [[0.76, 0.581, 5.825], [4.452, 4.374, 7.991], [8.65, 3.185, 6.714], [4.514, 3.607, 14.601], [10.084, 4.248, 10.423], [4.683, 7.5, 6.524], [5.706, 1.906, 5.918], [0.191, 9.733, 6.532], [2.17, 0.05, 5.172], [8.631, 1.666, 6.125], [6.344, 6.689, 10.425], [4.016, 8.936, 10.397], [9.533, 9.768, 7.674], [2.142, 5.596, 15.547], [4.379, 6.017, 5.912], [0.389, 2.871, 10.722], [1.183, 1.844, 6.75], [0.746, 0.266, 11.281], [8.814, 4.169, 11.411], [7.489, 0.218, 12.443], [5.341, 3.475, 5.653], [5.796, 10.332, 9.32], [7.223, 2.674, 13.89], [3.704, 10.429, 7.428], [3.813, 7.754, 7.88], [5.821, 2.56, 14.73], [0.366, 5.624, 10.722], [9.352, 4.511, 7.318], [2.787, 3.875, 6.014], [3.065, 3.66, 12.078], [4.206, 8.718, 5.534], [8.129, 5.154, 12.479], [10.11, 10.025, 9.134], [7.267, 7.373, 14.143], [4.253, 7.345, 14.111], [5.932, 10.242, 12.028], [7.197, 1.58, 5.375], [6.535, 8.238, 10.834], [3.57, 3.422, 9.09], [6.908, 5.851, 11.66], [8.646, 0.603, 7.367], [3.494, 4.092, 10.564], [1.56, 3.396, 6.962], [2.054, 3.38, 8.507], [3.665, 7.578, 9.512], [2.572, 2.083, 12.0], [1.002, 7.08, 11.026], [0.963, 1.793, 11.788], [2.141, 7.253, 9.864], [7.62, 7.162, 7.673], [9.89, 1.242, 5.132], [4.726, 0.668, 8.458], [5.526, 9.467, 10.651], [0.339, 1.852, 13.27], [8.622, 8.436, 7.67], [10.069, 9.811, 10.723], [7.234, 6.555, 9.106], [3.982, 1.84, 9.333], [4.385, 3.879, 13.005], [9.582, 4.357, 8.914], [0.354, 4.46, 6.683], [10.358, 8.24, 10.931], [4.675, 0.869, 5.198], [4.265, 4.461, 6.367], [8.626, 10.259, 11.386], [3.661, 10.243, 5.802], [4.774, 6.502, 10.052], [8.454, 5.859, 7.089], [8.4, 2.181, 14.901], [5.608, 1.663, 7.534], [7.334, 1.829, 12.526], [6.298, 7.531, 6.786], [7.651, 7.092, 18.515], [6.934, 1.48, 23.627], [6.706, 0.626, 16.481], [5.495, 1.479, 22.101], [6.674, 1.351, 18.432], [10.751, 4.974, 22.097], [6.608, 10.228, 21.814], [9.378, 4.973, 23.565], [4.082, 6.734, 21.621], [10.746, 1.478, 22.098], [9.189, 1.333, 17.39], [5.493, 8.48, 22.106], [4.08, 10.232, 21.618], [8.081, 10.227, 23.199], [9.34, 3.219, 21.613], [3.861, 6.841, 19.502], [8.084, 6.726, 23.199], [8.084, 3.224, 23.197], [0.46, 10.091, 18.128], [10.576, 6.79, 17.722], [4.122, 8.484, 23.579], [1.228, 5.052, 17.278], [4.921, 10.23, 17.947], [9.334, 6.729, 21.614], [3.752, 10.109, 19.58], [9.412, 10.389, 19.455], [1.682, 8.479, 23.626], [8.666, 8.679, 16.367], [2.831, 6.729, 23.203], [9.062, 3.284, 19.604], [6.617, 3.227, 21.806], [10.571, 1.627, 19.867], [10.195, 3.716, 17.982], [3.904, 2.99, 19.31], [1.367, 3.226, 21.806], [6.939, 4.975, 23.626], [1.112, 1.641, 17.96], [1.564, 7.13, 12.521], [5.31, 8.449, 19.873], [2.833, 3.226, 23.2], [10.558, 5.034, 20.033], [7.599, 9.91, 18.728], [1.36, 6.728, 21.813], [2.722, 8.46, 19.553], [1.358, 10.23, 21.812], [9.452, 6.654, 19.471], [2.829, 10.23, 23.203], [9.374, 8.479, 23.569], [10.614, 7.514, 15.006], [6.324, 8.561, 17.972], [4.124, 1.479, 23.575], [4.089, 3.225, 21.617], [6.688, 5.245, 18.271], [6.609, 6.73, 21.815], [1.687, 4.976, 23.626], [10.745, 8.479, 22.099], [5.5, 4.976, 22.102], [0.632, 2.584, 16.064], [7.997, 5.029, 19.772], [10.058, 8.489, 20.01], [9.33, 10.229, 21.612], [5.039, 4.834, 19.752], [5.252, 1.43, 19.998], [6.934, 8.478, 23.629], [2.684, 1.268, 19.378], [4.565, 10.318, 14.584], [1.681, 1.482, 23.627], [8.041, 1.559, 19.913], [0.704, 8.635, 16.615], [2.252, 3.425, 18.2], [4.127, 4.978, 23.571], [9.374, 1.473, 23.572], [8.687, 6.811, 15.318], [2.511, 0.765, 16.67], [2.562, 8.206, 16.435], [8.988, 3.501, 16.377], [2.731, 5.974, 18.172], [5.651, 8.275, 16.109], [0.907, 5.86, 13.906], [5.692, 8.638, 14.15], [10.123, 4.969, 15.566], [3.379, 2.5, 15.026], [3.925, 6.761, 15.983], [9.299, 5.959, 13.273], [1.856, 4.42, 12.828], [4.98, 2.518, 17.726], [7.759, 5.285, 16.511], [5.168, 6.702, 17.897], [10.725, 10.342, 15.387], [7.663, 10.123, 13.93], [7.5, 3.27, 18.022], [1.508, 1.407, 14.845], [4.72, 4.849, 15.577], [7.41, 4.244, 13.624], [4.56, 0.952, 16.11], [8.62, 0.114, 15.785]]}, "run_times": ["melt and quench of 2 cells with the learned potential PET-MAD, 64 runs (168 atoms): 2,068 to 5,684 s each on 4 vCPUs (AMD EPYC, Intel Xeon).", "r²SCAN relaxation, 127 runs (168 atoms): 86 to 1,013 s each on 16 vCPUs (AMD EPYC, Intel Xeon).", "HSE06 single point, 4 runs (168 atoms): 453 to 601 s each on 16 vCPUs (AMD EPYC)."]}